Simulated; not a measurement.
{"formula": "RbKAuSb", "space_group": "Ama2", "property": "Bader charges", "method": {"name": "r²SCAN+rVV10, with Bader's analysis of the density", "program": "our DFT code", "known_error": "In our tests on over 100 crystals, our DFT code's and VASP's mean charges of an element differed by 0.01 e in the median, and by about 0.3 e at most, in perchlorates, where our DFT code's match a calculation with all the electrons."}, "notes": ["A Bader charge is not an oxidation state: in a salt it's usually smaller, and in an alloy it also counts how the atoms share the space.", "Our own script averages the atoms' charges, and gives any maximum of the density on a bond between two like atoms of a non-metal or metalloid to those atoms.", "The values leave out spin–orbit coupling.", "The remaining notes are on the crystal's structure and ground state.", "The gap in r²SCAN+rVV10 is typically 20 to 30% too narrow, by our tests."], "caution": "The crystal's structure or ground state is in some doubt; see the notes after the results.", "structure": {"cell": {"a": 6.635, "b": 7.874, "c": 10.66}, "sites": [["Rb", "4b", 0.25, 0.1708, 0], ["K", "4b", 0.25, 0.1703, 0.3366], ["Au", "4a", 0, 0, 0.677], ["Sb", "4b", 0.25, 0.2631, 0.6676]], "relaxed_in": "r²SCAN+rVV10", "starting_structure": "a calculated one from the Open Quantum Materials Database"}, "values": {"mean_charges_e": {"Rb": 0.73, "K": 0.76, "Au": -0.7, "Sb": -0.79}, "mean_basin_volumes_Å3": {"Rb": 30.1, "K": 24.4, "Au": 36.7, "Sb": 48.0}}, "ground_state": {"method": "r²SCAN+rVV10", "program": "our DFT code", "energy_above_hull_meV_per_atom": 6, "magnetic_order": "none"}, "notes_on_the_results": {"notes": ["The remaining notes are on the crystal's structure and ground state.", "The crystal lies 6 meV per atom above another structure of this formula, one from OQMD in space group P2_1/m."]}, "run_times": {"this_property": ["Our DFT code, r²SCAN+rVV10 single point with Bader charges (8 atoms, 144 k-points): 47 s on 4 vCPUs (Intel Xeon)."]}}